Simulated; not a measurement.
{"material": "CuZn(110) on Sr-ended SrSnO₃(010) (orthorhombic perovskite structure)", "family": "metal films on oxides and halides", "design": {"metal": "CuZn(110)", "substrate": "SrSnO3(010):Sr"}, "interface": "CuZn(110) on Sr-ended SrSnO₃(010) (orthorhombic perovskite structure)", "metal_structure": "caesium chloride", "model": "A clean film on a clean face, at 0 K. It is strained to a common cell with at least six of its atoms to a layer, and never to a smaller one or a multiple of that, even where the two lattices match, so it usually meets the face at many different sites. The work of adhesion is the work to part them, or twice the metal's surface energy if that is less. The contact angle follows from it by the Young–Dupré equation.", "method": "r²SCAN+rVV10 with PAW at 450 eV, in the DFT code. The learned potential PET-MAD searched for the face's reconstruction and the film's placing, and DFT relaxed the lowest that it found, with the ceramic's lower half held and the film's outer layers rigid. There is no dipole correction. Each material's crystal and surface energy, and an insulator's band edges, were calculated once beforehand, and aren't among this design's timed runs.", "check_against_measurements": {"summary": "The work of adhesion was compared with published wetting, mostly read at second hand (Harding 1970, Ogino 1973, Li 1992, Gladkikh 2015, and others). Nearly all is of liquid drops, whose works were divided by 0.78, the median ratio of the liquids' measured tensions to the calculated surface energies. On 46 pairs, changes were 0.73 J/m² off, against 0.84 for predicting none, but changes of substrate alone were no better than predicting none, and Fe, Co and Ni on silica came out about 1 J/m² too low. So the least change is supported only for a change of metal. A single contact angle, fitted to all pairs, does better, at 0.60. Pairs that reacted in the laboratory were left out, though some are allowed here, such as Ti on MgO. The angle was not scored, and the height and the barrier are unchecked. Three pairs that were found later, on Y₂O₃ and BaTiO₃, were missed by 0.4 to 0.6 J/m², and leave those figures nearly as they are. Only 16 of the listed crystals were compared, so the rest are unchecked, as are films of Sb, Bi and compounds.", "properties": {"work of adhesion": {"bar": "missed, with an error in a change of 0.73 J/m² where at most 0.45 was allowed, and 73% of signs right where 80% were needed", "least_change_taken_as_resolved": "0.8 J/m²"}}, "failed": {"a work of adhesion's change between two substrates": "an error in a change of 0.68 J/m², against a bar of 0.45 and 0.60 for predicting no change"}}, "warnings": ["This face's ending names its highest atoms, or an ionic crystal's highest cation, which needn't make up its whole outer plane.", "A barrier below about 1 eV may be no barrier at all, since r²SCAN's Fermi level stops near its own conduction edge, which lies up to 0.8 eV below HSE06's.", "The film is perfectly ordered, and none of its elements is let gather at a face. Its contact angle is only formal."], "work_of_adhesion_J_per_m2": 0.77, "work_to_part_J_per_m2": 0.77, "work_to_part_before_sides_relax_J_per_m2": 1.05, "work_to_part_by_PET_MAD_J_per_m2": 0.58, "given_back_as_sides_relax_J_per_m2": {"film": 0.22, "ceramic": 0.06}, "contact_angle_degrees": 122, "metal_surface_energy_J_per_m2": 1.61, "ceramic_surface_energy_mean_of_both_faces_J_per_m2": 1.5, "first_layer_above_highest_ceramic_atom_angstrom": 2.61, "first_layer_to_nearest_ceramic_atom": {"Cu–Sr": {"least_angstrom": 3.26, "mean_angstrom": 3.44, "film_atoms": 8, "film_atoms_near_the_least": 8, "near_means_within_angstrom": 0.35}, "Cu–O": {"least_angstrom": 3.29, "mean_angstrom": 3.41, "film_atoms": 8, "film_atoms_near_the_least": 8, "near_means_within_angstrom": 0.35}, "Cu–Sn": {"least_angstrom": 5.11, "mean_angstrom": 5.21, "film_atoms": 8, "film_atoms_near_the_least": 8, "near_means_within_angstrom": 0.35}, "Zn–Sr": {"least_angstrom": 3.09, "mean_angstrom": 3.26, "film_atoms": 8, "film_atoms_near_the_least": 7, "near_means_within_angstrom": 0.35}, "Zn–O": {"least_angstrom": 2.01, "mean_angstrom": 2.97, "film_atoms": 8, "film_atoms_near_the_least": 3, "near_means_within_angstrom": 0.35}, "Zn–Sn": {"least_angstrom": 4.06, "mean_angstrom": 4.85, "film_atoms": 8, "film_atoms_near_the_least": 3, "near_means_within_angstrom": 0.35}}, "in_the_top_angstrom_of_a_cell_of_the_bare_face": "2 O and 2 Sr", "area_angstrom2": 97.8, "film_principal_strains": [0.0407, -0.0171], "angle_as_laid_between_film_shortest_in_plane_bond_and_face_shortest_repeat_degrees": 33.7, "k_mesh": [5, 2, 1], "electron_barrier_with_HSE06_edges_eV": 0.84, "ceramic_HSE06_gap_on_its_mesh_eV": 3.64, "barrier_range_over_the_middle_atoms_eV": 0.29, "barrier_definition": "The bulk's HSE06 conduction edge, lined up on the electrostatic potential at the slab's middle atoms, less the slab's r²SCAN+rVV10 Fermi level. The range is the span of those atoms' line-ups. That span is between single sites of a thin, relaxed slab, and isn't the mean's error. In 173 test designs the innermost atoms alone moved the mean by at most about 0.25 eV.", "bulk_HSE06_and_r2SCAN_edges_seconds_on_16_CPUs": 79, "crystals": ["SrSnO₃ is indexed in Pnma, with a = 5.713 Å, b = 8.066 Å, c = 5.703 Å, as DFT relaxed it. It started from the Crystallography Open Database's entry 9014162, which PET-MAD relaxed first.", "CuZn is indexed in Pm-3m, with a = 2.906 Å, as DFT relaxed it. It started from the Crystallography Open Database's entry 9008814, which PET-MAD relaxed first."], "structure_relaxed_by_PET_MAD": {"cell_angstrom": [[0.0, 5.713, 0.0], [-17.11, 0.0, 0.0], [0.0, 0.0, 34.542]], "elements": ["Sr", "Sr", "Sr", "Sr", "Sr", "Sr", "O", "O", "O", "O", "O", "O", "O", "O", "O", "O", "O", "O", "Sn", "Sn", "Sn", "Sn", "Sn", "Sn", "O", "O", "O", "O", "O", "O", "Sr", "Sr", "Sr", "Sr", "Sr", "Sr", "O", "O", "O", "O", "O", "O", "O", "O", "O", "O", "O", "O", "Sn", "Sn", "Sn", "Sn", "Sn", "Sn", "O", "O", "O", "O", "O", "O", "Sr", "Sr", "Sr", "Sr", "Sr", "Sr", "O", "O", "O", "O", "O", "O", "O", "O", "O", "O", "O", "O", "Sn", "Sn", "Sn", "Sn", "Sn", "Sn", "O", "O", "O", "O", "O", "O", "Sr", "Sr", "Sr", "Sr", "Sr", "Sr", "O", "O", "O", "O", "O", "O", "O", "O", "O", "O", "O", "O", "Sn", "Sn", "Sn", "Sn", "Sn", "Sn", "O", "O", "O", "O", "O", "O", "Zn", "Zn", "Zn", "Zn", "Zn", "Zn", "Zn", "Zn", "Cu", "Cu", "Cu", "Cu", "Cu", "Cu", "Cu", "Cu", "Zn", "Zn", "Zn", "Zn", "Zn", "Zn", "Zn", "Zn", "Cu", "Cu", "Cu", "Cu", "Cu", "Cu", "Cu", "Cu", "Zn", "Zn", "Zn", "Zn", "Zn", "Zn", "Zn", "Zn", "Cu", "Cu", "Cu", "Cu", "Cu", "Cu", "Cu", "Cu", "Zn", "Zn", "Zn", "Zn", "Zn", "Zn", "Zn", "Zn", "Cu", "Cu", "Cu", "Cu", "Cu", "Cu", "Cu", "Cu"], "positions_angstrom": [[-8.417, 5.594, 19.745], [-2.967, 5.53, 19.751], [-14.142, 5.585, 19.78], [-11.341, 2.666, 19.777], [-5.684, 2.685, 19.749], [-0.24, 2.745, 19.754], [-8.298, 2.916, 19.981], [-2.724, 2.922, 19.861], [-13.798, 2.95, 20.011], [-5.894, 0.078, 19.862], [-0.435, 0.082, 19.983], [-11.689, 0.097, 19.908], [-9.746, 1.217, 18.128], [-4.043, 1.175, 17.989], [-15.504, 1.269, 18.27], [-10.193, 4.06, 18.111], [-4.538, 4.039, 18.004], [-15.868, 4.116, 18.29], [-8.565, 2.858, 17.858], [-2.881, 2.845, 17.84], [-14.272, 2.867, 17.916], [-11.399, 5.708, 17.9], [-5.708, 5.706, 17.838], [-17.103, 5.722, 17.911], [-7.395, 4.524, 17.648], [-1.621, 4.494, 17.652], [-13.076, 4.509, 17.64], [-6.911, 1.675, 17.652], [-1.186, 1.656, 17.636], [-12.639, 1.653, 17.643], [-8.549, 0.151, 15.796], [-2.848, 0.134, 15.809], [-14.212, 0.17, 15.822], [-5.713, 2.993, 15.792], [-0.046, 3.017, 15.809], [-11.44, 3.012, 15.827], [-8.923, 2.772, 15.837], [-3.18, 2.793, 15.82], [-14.652, 2.781, 15.883], [-11.068, 5.649, 15.864], [-5.388, 5.644, 15.819], [-16.716, 5.63, 15.884], [-6.952, 1.608, 14.089], [-1.231, 1.604, 14.108], [-12.654, 1.613, 14.12], [-7.328, 4.464, 14.094], [-1.6, 4.464, 14.108], [-13.03, 4.468, 14.12], [-11.418, -0.001, 13.81], [-5.717, -0.006, 13.793], [0.004, -0.003, 13.816], [-8.559, 2.852, 13.8], [-2.841, 2.85, 13.793], [-14.261, 2.856, 13.817], [-10.187, 4.089, 13.56], [-4.468, 4.091, 13.55], [-15.883, 4.084, 13.554], [-9.795, 1.229, 13.547], [-4.086, 1.233, 13.553], [-15.483, 1.228, 13.56], [-8.586, 5.56, 11.784], [-2.883, 5.56, 11.784], [-14.289, 5.56, 11.784], [-11.375, 2.703, 11.784], [-5.672, 2.703, 11.784], [-17.078, 2.703, 11.784], [-8.171, 2.931, 11.784], [-2.467, 2.931, 11.784], [-13.874, 2.931, 11.784], [-6.088, 0.074, 11.784], [-0.384, 0.074, 11.784], [-11.791, 0.074, 11.784], [-9.791, 1.237, 10.038], [-4.088, 1.237, 10.038], [-15.494, 1.237, 10.038], [-10.172, 4.093, 10.038], [-4.469, 4.093, 10.038], [-15.875, 4.093, 10.038], [-8.551, 2.852, 9.778], [-2.848, 2.852, 9.778], [-14.254, 2.852, 9.778], [-11.411, 5.71, 9.778], [-5.708, 5.71, 9.778], [-0.005, 5.71, 9.778], [-7.317, 4.468, 9.465], [-1.613, 4.468, 9.465], [-13.02, 4.468, 9.465], [-6.943, 1.611, 9.466], [-1.24, 1.611, 9.466], [-12.646, 1.611, 9.466], [-8.513, 0.133, 7.699], [-2.81, 0.133, 7.699], [-14.216, 0.133, 7.699], [-5.745, 2.99, 7.7], [-0.042, 2.99, 7.7], [-11.449, 2.99, 7.7], [-8.916, 2.801, 7.757], [-3.213, 2.801, 7.757], [-14.619, 2.801, 7.757], [-11.046, 5.659, 7.757], [-5.343, 5.659, 7.757], [-16.749, 5.659, 7.757], [-7.003, 1.556, 5.961], [-1.3, 1.556, 5.961], [-12.706, 1.556, 5.961], [-7.255, 4.413, 5.962], [-1.552, 4.413, 5.962], [-12.959, 4.413, 5.962], [-11.356, 0.02, 5.772], [-5.652, 0.02, 5.772], [-17.059, 0.02, 5.772], [-8.606, 2.876, 5.772], [-2.902, 2.876, 5.772], [-14.309, 2.876, 5.772], [-10.206, 4.08, 5.502], [-4.503, 4.08, 5.502], [-15.909, 4.08, 5.502], [-9.755, 1.223, 5.5], [-4.052, 1.223, 5.5], [-15.458, 1.223, 5.5], [-17.336, 5.659, 21.912], [-12.869, 5.722, 22.805], [-8.64, 5.686, 22.937], [-21.591, 5.684, 22.818], [-17.321, 8.546, 22.941], [-13.855, 8.518, 21.92], [-8.636, 8.529, 21.926], [-21.476, 8.539, 22.858], [-19.384, 7.008, 22.884], [-15.355, 6.919, 22.941], [-10.667, 7.227, 22.903], [-6.588, 7.212, 22.886], [-19.382, 4.354, 22.894], [-15.355, 4.433, 22.951], [-10.683, 4.147, 22.897], [-6.586, 4.153, 22.879], [-19.394, 5.686, 24.975], [-15.004, 5.68, 25.018], [-10.864, 5.682, 24.873], [-6.576, 5.683, 24.884], [-19.351, 8.536, 24.891], [-15.148, 8.536, 24.876], [-10.85, 8.543, 24.968], [-6.549, 8.541, 24.966], [-17.232, 7.008, 24.877], [-12.974, 7.22, 24.796], [-8.715, 7.178, 24.913], [-21.536, 7.104, 24.942], [-17.239, 4.349, 24.897], [-12.98, 4.135, 24.727], [-8.714, 4.191, 24.909], [-21.532, 4.261, 24.94], [-16.982, 5.683, 26.987], [-12.705, 5.683, 26.987], [-8.428, 5.683, 26.987], [-21.26, 5.683, 26.987], [-16.982, 8.54, 26.987], [-12.705, 8.54, 26.987], [-8.428, 8.54, 26.987], [-21.26, 8.54, 26.987], [-19.121, 7.112, 26.987], [-14.844, 7.112, 26.987], [-10.566, 7.112, 26.987], [-6.289, 7.112, 26.987], [-19.121, 4.255, 26.987], [-14.844, 4.255, 26.987], [-10.566, 4.255, 26.987], [-6.289, 4.255, 26.987], [-19.121, 5.683, 29.042], [-14.844, 5.683, 29.042], [-10.566, 5.683, 29.042], [-6.289, 5.683, 29.042], [-19.121, 8.54, 29.042], [-14.844, 8.54, 29.042], [-10.566, 8.54, 29.042], [-6.289, 8.54, 29.042], [-16.982, 7.112, 29.042], [-12.705, 7.112, 29.042], [-8.428, 7.112, 29.042], [-21.26, 7.112, 29.042], [-16.982, 4.255, 29.042], [-12.705, 4.255, 29.042], [-8.428, 4.255, 29.042], [-21.26, 4.255, 29.042]]}, "structure_relaxed_by_DFT": {"cell_angstrom": [[0.0, 5.713, 0.0], [-17.11, 0.0, 0.0], [0.0, 0.0, 34.542]], "elements": ["Sr", "Sr", "Sr", "Sr", "Sr", "Sr", "O", "O", "O", "O", "O", "O", "O", "O", "O", "O", "O", "O", "Sn", "Sn", "Sn", "Sn", "Sn", "Sn", "O", "O", "O", "O", "O", "O", "Sr", "Sr", "Sr", "Sr", "Sr", "Sr", "O", "O", "O", "O", "O", "O", "O", "O", "O", "O", "O", "O", "Sn", "Sn", "Sn", "Sn", "Sn", "Sn", "O", "O", "O", "O", "O", "O", "Sr", "Sr", "Sr", "Sr", "Sr", "Sr", "O", "O", "O", "O", "O", "O", "O", "O", "O", "O", "O", "O", "Sn", "Sn", "Sn", "Sn", "Sn", "Sn", "O", "O", "O", "O", "O", "O", "Sr", "Sr", "Sr", "Sr", "Sr", "Sr", "O", "O", "O", "O", "O", "O", "O", "O", "O", "O", "O", "O", "Sn", "Sn", "Sn", "Sn", "Sn", "Sn", "O", "O", "O", "O", "O", "O", "Zn", "Zn", "Zn", "Zn", "Zn", "Zn", "Zn", "Zn", "Cu", "Cu", "Cu", "Cu", "Cu", "Cu", "Cu", "Cu", "Zn", "Zn", "Zn", "Zn", "Zn", "Zn", "Zn", "Zn", "Cu", "Cu", "Cu", "Cu", "Cu", "Cu", "Cu", "Cu", "Zn", "Zn", "Zn", "Zn", "Zn", "Zn", "Zn", "Zn", "Cu", "Cu", "Cu", "Cu", "Cu", "Cu", "Cu", "Cu", "Zn", "Zn", "Zn", "Zn", "Zn", "Zn", "Zn", "Zn", "Cu", "Cu", "Cu", "Cu", "Cu", "Cu", "Cu", "Cu"], "positions_angstrom": [[-8.442, 5.589, 19.697], [-2.937, 5.511, 19.706], [-14.106, 5.573, 19.75], [-11.318, 2.65, 19.678], [-5.707, 2.682, 19.716], [-0.19, 2.728, 19.726], [-8.351, 2.9, 19.923], [-2.676, 2.915, 19.824], [-13.775, 2.922, 19.998], [-5.899, 0.065, 19.836], [-0.425, 0.073, 19.937], [-11.63, 0.074, 19.84], [-9.726, 1.192, 18.026], [-4.03, 1.16, 17.959], [-15.485, 1.245, 18.221], [-10.185, 4.04, 18.003], [-4.526, 4.022, 17.979], [-15.852, 4.1, 18.236], [-8.551, 2.846, 17.824], [-2.862, 2.83, 17.822], [-14.249, 2.85, 17.915], [-11.386, 5.69, 17.848], [-5.694, 5.694, 17.823], [-17.092, 5.708, 17.891], [-7.368, 4.5, 17.607], [-1.598, 4.472, 17.593], [-13.05, 4.478, 17.592], [-6.903, 1.656, 17.613], [-1.182, 1.63, 17.58], [-12.638, 1.622, 17.581], [-8.542, 0.136, 15.785], [-2.835, 0.127, 15.803], [-14.208, 0.159, 15.819], [-5.707, 2.987, 15.785], [-0.028, 3.01, 15.808], [-11.427, 2.997, 15.804], [-8.902, 2.77, 15.801], [-3.184, 2.789, 15.8], [-14.642, 2.775, 15.864], [-11.06, 5.642, 15.818], [-5.375, 5.635, 15.799], [-16.703, 5.622, 15.857], [-6.943, 1.606, 14.063], [-1.225, 1.605, 14.089], [-12.652, 1.611, 14.088], [-7.318, 4.462, 14.065], [-1.595, 4.463, 14.084], [-13.026, 4.467, 14.092], [-11.414, -0.004, 13.797], [-5.708, -0.007, 13.789], [0.009, -0.004, 13.814], [-8.552, 2.85, 13.791], [-2.837, 2.85, 13.792], [-14.26, 2.855, 13.818], [-10.172, 4.095, 13.528], [-4.455, 4.096, 13.522], [-15.872, 4.09, 13.53], [-9.799, 1.237, 13.521], [-4.086, 1.238, 13.528], [-15.489, 1.235, 13.536], [-8.586, 5.56, 11.784], [-2.883, 5.56, 11.784], [-14.289, 5.56, 11.784], [-11.375, 2.703, 11.784], [-5.672, 2.703, 11.784], [-17.078, 2.703, 11.784], [-8.171, 2.931, 11.784], [-2.467, 2.931, 11.784], [-13.874, 2.931, 11.784], [-6.088, 0.074, 11.784], [-0.384, 0.074, 11.784], [-11.791, 0.074, 11.784], [-9.791, 1.237, 10.038], [-4.088, 1.237, 10.038], [-15.494, 1.237, 10.038], [-10.172, 4.093, 10.038], [-4.469, 4.093, 10.038], [-15.875, 4.093, 10.038], [-8.551, 2.852, 9.778], [-2.848, 2.852, 9.778], [-14.254, 2.852, 9.778], [-11.411, 5.71, 9.778], [-5.708, 5.71, 9.778], [-0.005, 5.71, 9.778], [-7.317, 4.468, 9.465], [-1.613, 4.468, 9.465], [-13.02, 4.468, 9.465], [-6.943, 1.611, 9.466], [-1.24, 1.611, 9.466], [-12.646, 1.611, 9.466], [-8.513, 0.133, 7.699], [-2.81, 0.133, 7.699], [-14.216, 0.133, 7.699], [-5.745, 2.99, 7.7], [-0.042, 2.99, 7.7], [-11.449, 2.99, 7.7], [-8.916, 2.801, 7.757], [-3.213, 2.801, 7.757], [-14.619, 2.801, 7.757], [-11.046, 5.659, 7.757], [-5.343, 5.659, 7.757], [-16.749, 5.659, 7.757], [-7.003, 1.556, 5.961], [-1.3, 1.556, 5.961], [-12.706, 1.556, 5.961], [-7.255, 4.413, 5.962], [-1.552, 4.413, 5.962], [-12.959, 4.413, 5.962], [-11.356, 0.02, 5.772], [-5.652, 0.02, 5.772], [-17.059, 0.02, 5.772], [-8.606, 2.876, 5.772], [-2.902, 2.876, 5.772], [-14.309, 2.876, 5.772], [-10.206, 4.08, 5.502], [-4.503, 4.08, 5.502], [-15.909, 4.08, 5.502], [-9.755, 1.223, 5.5], [-4.052, 1.223, 5.5], [-15.458, 1.223, 5.5], [-17.429, 5.686, 21.938], [-13.111, 5.735, 22.743], [-8.903, 5.728, 22.78], [-21.753, 5.721, 22.62], [-17.425, 8.588, 22.811], [-13.475, 8.568, 22.043], [-8.798, 8.555, 21.948], [-21.67, 8.581, 22.743], [-19.549, 7.061, 22.744], [-15.396, 7.023, 22.776], [-11.007, 7.295, 22.74], [-6.762, 7.202, 22.782], [-19.554, 4.371, 22.768], [-15.377, 4.409, 22.788], [-11.005, 4.146, 22.709], [-6.767, 4.23, 22.77], [-19.442, 5.724, 24.807], [-15.053, 5.721, 24.834], [-10.884, 5.712, 24.69], [-6.617, 5.715, 24.749], [-19.387, 8.569, 24.732], [-15.214, 8.57, 24.726], [-10.859, 8.585, 24.815], [-6.552, 8.578, 24.805], [-17.29, 7.024, 24.696], [-13.014, 7.264, 24.663], [-8.735, 7.233, 24.715], [-21.568, 7.12, 24.765], [-17.29, 4.412, 24.714], [-13.029, 4.166, 24.639], [-8.732, 4.206, 24.705], [-21.558, 4.317, 24.767], [-16.934, 5.718, 26.802], [-12.656, 5.718, 26.802], [-8.379, 5.718, 26.802], [-21.211, 5.718, 26.802], [-16.934, 8.575, 26.802], [-12.656, 8.575, 26.802], [-8.379, 8.575, 26.802], [-21.211, 8.575, 26.802], [-19.072, 7.147, 26.802], [-14.795, 7.147, 26.802], [-10.518, 7.147, 26.802], [-6.24, 7.147, 26.802], [-19.072, 4.29, 26.802], [-14.795, 4.29, 26.802], [-10.518, 4.29, 26.802], [-6.24, 4.29, 26.802], [-19.072, 5.718, 28.857], [-14.795, 5.718, 28.857], [-10.518, 5.718, 28.857], [-6.24, 5.718, 28.857], [-19.072, 8.575, 28.857], [-14.795, 8.575, 28.857], [-10.518, 8.575, 28.857], [-6.24, 8.575, 28.857], [-16.934, 7.147, 28.857], [-12.656, 7.147, 28.857], [-8.379, 7.147, 28.857], [-21.211, 7.147, 28.857], [-16.934, 4.29, 28.857], [-12.656, 4.29, 28.857], [-8.379, 4.29, 28.857], [-21.211, 4.29, 28.857]]}, "run_times": ["search of a film's placings with PET-MAD (184 atoms): 245 s on 16 vCPUs (AMD EPYC).", "r²SCAN+rVV10 relaxation of a slab, 5 runs (64 to 184 atoms): 83 to 1,615 s each on 16 vCPUs (AMD EPYC).", "r²SCAN+rVV10 levels of a slab (184 atoms): 264 s on 16 vCPUs (AMD EPYC)."]}